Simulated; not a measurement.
{"formula": "WFeB2", "space_group": "Pnma", "property": "altermagnetism and spin splitting", "method": {"name": "r²SCAN", "program": "The DFT code and BoltzTraP2 26.3.1", "known_error": "Its classing of a given order agreed with a second analysis for all 137 antiferromagnets in our tests, and r²SCAN overstated the largest splitting by 40% in the one metal that we set against photoemission (Yang et al., arXiv:2405.12575)."}, "notes": ["The remaining notes are on the crystal's structure and ground state.", "r²SCAN puts the magnetic metals Cr, Fe and Co too low in energy beside many of their compounds, so one that has been made can seem unstable, most of all where that element is among its competing phases.", "r²SCAN can give a metal moments that are too large, or that the real one lacks, and can choose the wrong order."], "structure": {"cell": {"a": 6.062, "b": 3.008, "c": 8.111}, "sites": [["W", "4c", 0.1322, 0.25, 0.124], ["Fe", "4c", 0.4904, 0.25, 0.8861], ["B", "4c", 0.1619, 0.25, 0.8267], ["B", "4c", 0.2465, 0.25, 0.4202]], "relaxed_in": "r²SCAN", "starting_structure": "a calculated one from the Alexandria database"}, "values": {"is_altermagnet": true, "largest_spin_moment_within_a_sphere_μB": 1.85, "wave_type": "d", "mean_splitting_in_the_top_1_eV_of_filled_states_eV": 0.07, "mean_splitting_in_the_bottom_1_eV_of_empty_states_eV": 0.073, "largest_splitting_in_those_filled_states_eV": 0.463, "largest_spin_polarisation_of_a_current_percent": 15, "is_clearly_below_other_sorts_of_order": false, "best_other_order_less_best_altermagnet_meV_per_magnetic_atom": 0.0}, "ground_state": {"method": "r²SCAN", "program": "dft", "energy_above_hull_meV_per_atom": 95, "magnetic_order": "antiferromagnetic"}, "notes_on_the_results": {"notes": ["In the calculated order, spins are parallel out to 3.01 Å, and opposed in all of the Fe–Fe pairs at 3.75 Å and in all at 4.81 Å. The real crystal's pattern can be another.", "It is an altermagnet, of d-wave type. No translation or inversion takes one spin's atoms to the other's, but a twofold screw rotation does. So the two spins' bands are split, with a sign that changes across two surfaces through Γ. Of the orders that were searched, the best that isn't an altermagnet lies 22 meV per Fe higher. An order that alternates from cell to cell is no altermagnet. For each of the 7 distinct ways to double the cell, the one that is most like this order was also run, with no atom moved from this order's own relaxed structure. The lowest of those, which alternates across the (100) planes, lies within 4 meV per Fe of it, which is too close to rank. The energy that is given for the best other order counts the lowest of the doubled cells too.", "The splittings leave out spin–orbit coupling, and are between each band and the same band of the other spin at its k-point. A mean splitting is over a mesh of 1,009 k-points that is skewed to keep off the planes where symmetry allows no splitting. The largest splitting found in the top 1 eV of the filled states is 0.46 eV, between −0.44 and +0.03 eV from the Fermi level, at a point near k = (0.19, 0.2, 0.28). Bands are paired in order of energy, which understates a splitting where they cross. By BoltzTraP2, at 300 K and with one relaxation time for both spins, a current is polarised by up to 15%, one way along [2 0 1] and the other way along [2 0 −1]. Here k is in the reciprocal axes of the conventional cell."]}, "run_times": {"this_property": ["r²SCAN single point with band energies (16 atoms, 576 k-points, bands at 504 k-points, spin-polarised): 86 s on 16 vCPUs (Intel Xeon).", "BoltzTraP2, band interpolation and Boltzmann transport for one spin (16 atoms, 9 bands, 366 irreducible k-points): 3 s on 16 vCPUs (AMD EPYC).", "r²SCAN single point, 8 runs (spin-polarised): from 10 s (16 atoms, 288 k-points) to 77 s (32 atoms, 144 k-points) on 16 vCPUs (Intel Xeon), summing to 6.0 min.", "Together these used 2.0 vCPU-hours."]}}